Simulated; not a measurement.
{"fragment": "CH3", "formula": "CH3", "covered_by": "O*, 15 in the cell, or 12.1 a nm²", "face": "tetragonal MoSi₂(112)", "about": "Part of a network of reactions for the thermal atomic layer deposition of MoSi2 on itself. The slab was cut from the crystal at rev-vdW-DF2's lattice (a = 3.215, c = 7.867 Å), and is 8.3 Å thick, with its lowest 57% of atoms held and Si outermost. In rev-vdW-DF2 it had the lowest surface energy of 19 endings of 9 low-index faces that aren't polar, each in its smallest cell, at chemical potentials midway between those of the film's equilibria with its two neighbouring solids. In rev-vdW-DF2's tests of this slab with Cl, CO and an adatom, a finer k-mesh than the energies' moved an energy of adsorption by up to 0.02 eV (1.8%), a wider cell (where the site was the same) by 0.03 eV (2.3%), and more held layers by 0.09 eV (7.4%), where the percentages are of those energies' mean size. Its outer atoms shift off their symmetric places, in patterns that lie within 0.02 eV a cell of one another. The film is taken to be this form of the crystal, though it may grow in another, or be amorphous.", "method": "Plane-wave PAW DFT in our DFT code. rev-vdW-DF2 made the structures and vibrations, from starts that learned potentials proposed, and r²SCAN+rVV10, optB88-vdW and RPBE are single points on those structures. optB88-vdW is close kin to rev-vdW-DF2, so their agreement shows little. RPBE has no dispersion, so it binds large fragments too weakly, to the slab and to each other. A star marks what is adsorbed. Energies are electronic, with no zero-point energy unless they say so. PET-MAD ran with D3 dispersion. The slab is Mo24Si60, with its lowest 48 atoms held, in a cell of 1.24 nm² by 25 Å, with a dipole correction. Its k-mesh is 2×2 shifted for structures and 3×3 for energies, which are extrapolated from a Gaussian smearing of 0.2 eV. Each energy had a search for lower electronic states. rev-vdW-DF2's also tested for a magnet, and the other methods have spin only where it found one. In a bond or a structure the slab's atoms are marked (s) and the layer's (l), and z is from the slab's highest atom under the layer alone. Atoms count as bonded within 1.22 times the sum of their covalent radii plus 0.1 Å, and hollows of different stacking aren't told apart. Wavenumbers are with the slab held still, so by the reduced mass the stretch of a bond to one of its atoms is too low, by up to about half where that atom is much the lighter. The layer is held still too, so the stretch of a heavy atom's bond to one of its light atoms can be several times too low. The layer's copies are spectators, and whatever the equation names is added to them. Every structure has that same count, which stay whole on the slab but are arranged anew, and its energy is taken against the layer alone, as its own search arranged it, which needn't be the lowest way. What is added can squeeze the spectators into the rest of a small cell, which can cost more than on a wide face at this coverage. Only a metal atom that is added, bare or in a complex, may bond to spectators, and not if one of its ligands is their like. Any other bond to one counts as another species, and so as another step. Whether such a layer would form, or last at a process's temperature, isn't tested here.", "the_layer_alone_in_rev-vdW-DF2": {"copies_by_their_bonds": {"O to 2 Si": 9, "O to 1 Mo and 2 Si": 6}, "it_rebuilds_the_face": "It moves atoms of the slab by up to about 1.5 Å."}, "known_errors": ["Against 9 binding energies of H, O and small molecules on Ru, Rh and Ir, derived from measurements, the mean absolute error was 0.33 eV (29% of the mean size) in rev-vdW-DF2, 0.49 (43%) in r²SCAN+rVV10, 0.33 (29%) in optB88-vdW and 0.29 (25%) in RPBE. In rev-vdW-DF2, all of them were too strong. RPBE's error is mostly that of NH₃ and two alkanes, which it binds too weakly or not at all. In rev-vdW-DF2, 7 differences between them of over 0.2 eV (0.61 on average) were 25% off, and 100% had the right sign. So rev-vdW-DF2 missed our pass mark (0.2 eV and 25%, with differences under 50% off and 85% right in sign). Trends between faces are barely tested. No measured case had a halogen, a precursor or a large ligand, or was on Mo or a compound.", "That check is of clean faces. Among spectators only two values were checked, water's binding among O on Ru and CO's barrier to burning among O on Rh (with 0.44 of a layer, against the measured 0.5), and the mean absolute error was 0.18 eV (20% of the mean size) in rev-vdW-DF2, 0.33 (37%) in r²SCAN+rVV10, 0.18 (21%) in optB88-vdW and 0.27 (30%) in RPBE. These are too few for a pass.", "A lower arrangement may exist. A fragment that is no step's reactant has seldom had such a start.", "Of 161 random states and tops on covered faces, a search twice as long from another seed found one lower by over 0.1 eV for 29 (18%), by 1.12 eV at most, and only a higher one for 25. It found one for 1 of the 2 that had none.", "In 14 random cases with no spin in the narrower cells, VASP's r²SCAN+rVV10 gave the saddles' heights over their two ends within 0.008 eV of this program's on average (1.0% of their mean size), and 0.04 eV at worst."], "search": "The learned potential PET-MAD relaxed 124 starts, and then 64 changes to the lowest. Some were set aside, as it bonded to a spectator (10 starts); one of the slab's atoms left its site (7 starts). Another learned potential relaxed the lowest again. DFT relaxed 4 of the proposed structures.", "reaction": "CH3(g) → CH3*", "its_energy_eV": {"covered": {"rev-vdW-DF2": -3.23, "r²SCAN+rVV10": -3.28, "optB88-vdW": -3.29, "RPBE": -2.76, "range": "0.53 eV, 17% of their mean size (0.06 eV without RPBE)", "signs": "agree"}, "clean": {"rev-vdW-DF2": -2.84, "r²SCAN+rVV10": -2.8, "optB88-vdW": -2.82, "RPBE": -2.48}}, "rise_from_the_clean_face_eV": {"rev-vdW-DF2": -0.39, "r²SCAN+rVV10": -0.48, "optB88-vdW": -0.47, "RPBE": -0.27, "range": "0.21 eV, 52% of their mean size (0.09 eV without RPBE)", "signs": "agree"}, "in_rev-vdW-DF2": {"bonded": "C to 1 Si", "bonded_on_the_clean_face": "C to 1 Si", "bonds_to_the_slab_Å": {"C1–Si(s)": [1.84]}, "own_bonds_Å": {"C1–H2": 1.1, "C1–H3": 1.1, "C1–H4": 1.1}, "bader_charge_e": -0.65, "bader_charges_e": {"C1": -0.76, "H2": 0.04, "H3": 0.04, "H4": 0.02}, "work_function_eV": {"the_layer_alone": 5.82, "with_it": 5.29}, "to_the_nearest_spectators_Å": ["C1–O(l) 2.86", "C1–O(l) 2.88", "C1–O(l) 2.93"], "structure_Å": "C1 0.00 0.00 2.48; H2 0.92 0.17 3.06; H3 -0.84 0.47 3.02; H4 -0.19 -1.08 2.44; Si(s) 0.14 0.72 0.79; O(l) 0.53 2.31 0.89; O(l) -1.29 0.33 -0.07; O(l) 1.37 -0.03 -0.10"}, "notes_on_the_results": {"doubts": ["CH3*, with the layer, moves an atom of the slab by about 1.88 Å, so it doesn't simply lie on the face as that was cut."]}, "run_times": ["a search for a fragment's layers with the learned potential PET-MAD (105 atoms): 2,355 s on 16 vCPUs (AMD EPYC).", "anneals by molecular dynamics, and relaxations with a learned potential, and not DFT (99 atoms): 109 s on one shared H100.", "relaxations with a learned potential, and not DFT, 2 runs (99 to 103 atoms): 1 s each on one shared H100.", "rev-vdW-DF2 relaxation of a slab in our DFT code, 9 runs (99 to 103 atoms): 56 to 292 s each on 16 vCPUs (AMD EPYC, Intel Xeon).", "rev-vdW-DF2 single point on a slab in our DFT code, with a search for lower electronic states, 3 runs (99 to 103 atoms): 24 to 379 s each on 16 vCPUs (AMD EPYC).", "a search for a fragment's poses with the learned potential PET-MAD (88 atoms): 159 s on 16 vCPUs (AMD EPYC).", "a search for a fragment's poses among spectators with the learned potential PET-MAD (103 atoms): 1,060 s on 16 vCPUs (Intel Xeon).", "r²SCAN+rVV10 single point on a slab in our DFT code, with a search for lower electronic states, 2 runs (99 to 103 atoms): 122 to 444 s each on 16 vCPUs (AMD EPYC, Intel Xeon).", "optB88-vdW single point on a slab in our DFT code, with a search for lower electronic states, 2 runs (99 to 103 atoms): 39 to 87 s each on 16 vCPUs (AMD EPYC, Intel Xeon).", "RPBE single point on a slab in our DFT code, with a search for lower electronic states, 2 runs (99 to 103 atoms): 28 to 165 s each on 16 vCPUs (AMD EPYC, Intel Xeon).", "rev-vdW-DF2 force constants of an adsorbate by finite differences in our DFT code (103 atoms): 359 s on 16 vCPUs (AMD EPYC)."]}